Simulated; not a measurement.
{"formula": "Ti2V2N3", "space_group": "C2/m", "property": "magnetic moments under pressure", "method": {"name": "r²SCAN, from cells of slightly less and more volume with the shape and atoms relaxed, at 0 K", "program": "dft", "known_error": "In our tests of r²SCAN on three strongly magnetic metals, the net moment's fall with pressure was within 12% of the measured one in two of them, but three times too small in YFe₂, and in 29 crystals whose d ln m/d ln V was 1 or more, another meta-GGA found no magnetic order in half, and typically differed by a factor of two in the rest."}, "caution": "Some of these results are doubtful; see the notes after them.", "values": {"log_moment_slope_with_log_volume": null, "hydrostatic_bulk_modulus_GPa": 230}, "structure": {"cell": {"a": 9.798, "b": 2.951, "c": 5.067, "beta": 104.18}, "sites": [["Ti", "4i", 0.381, 0, 0.138], ["V", "4i", 0.1431, 0, 0.3612], ["N", "2a", 0, 0, 0], ["N", "4i", 0.2467, 0, 0.7543]], "relaxed_in": "r²SCAN", "starting_structure": "a calculated one from the Alexandria database"}, "ground_state": {"method": "r²SCAN", "program": "dft", "energy_above_hull_meV_per_atom": 72, "magnetic_order": "ferromagnetic", "kind_of_order_is_decided_in_this_method": false}, "notes_on_the_results": {"notes": ["With 2% less and more volume (steps of 0.02 in ln V), and the shape and atoms relaxed, in the same magnetic order, the pressure changes by +4.81 and −4.38 GPa, which is a bulk modulus of 230 GPa. Each 1% of volume changes a by 0.39%, b by 0.32% and c by 0.37%, and the angles too.", "The integral of the spin density's size, which is 0.12 μB per atom, changes by −9.51% when squeezed and by −0.08% when stretched. Those make no single slope, as where the spin state changes. The squeezed side alone gives a d ln m/d ln V of 4.75 and the stretched side −0.04, and neither counts as a result.", "The remaining notes are on the crystal's structure and ground state.", "The magnetic order is undecided, since the lowest states are too close to rank with confidence. DFT often gives a metal weak moments that the real one lacks, so this one's may not be real."]}, "run_times": {"this_property": ["r²SCAN relaxation in a fixed cell, 9 runs (7 atoms, 1,280 k-points, spin-polarised): from 15 s to 53 s (both of those: 3 steps) on 16 vCPUs, summing to 5.2 min."]}}